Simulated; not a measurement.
{"formula": "Ti2MnNiPt2Al2", "space_group": "P-4m2", "property": "electric field gradients and quadrupole couplings", "method": {"name": "r²SCAN", "program": "our DFT code", "known_error": "These runs use's own PAW data, which differ from the ground state's."}, "notes": ["The gradients are for atoms at rest. Vzz is the tensor's principal value of largest size. A coupling is the size of eQVzz/h, for the isotope's tabulated quadrupole moment Q (Stone, IAEA, INDC(NDS)-0833, 2021). A site's number counts its element's sites in the structure's order.", "Spin–orbit coupling is left out, which can move the gradients at and beside Pt. In our tests it moved some heavy elements' by next to nothing, and Bi's in Bi₂Se₃ by over half."], "caution": "Some of these results are doubtful; see the notes after them.", "structure": {"cell": {"a": 4.26, "c": 6.059}, "sites": [["Ti", "2g", 0, 0.5, 0.2499], ["Mn", "1a", 0, 0, 0], ["Ni", "1c", 0.5, 0.5, 0.5], ["Pt", "1b", 0.5, 0.5, 0], ["Pt", "1d", 0, 0, 0.5], ["Al", "2g", 0, 0.5, 0.7476]], "relaxed_in": "r²SCAN", "starting_structure": "a calculated one from the Open Quantum Materials Database"}, "values": {"sites": {"Ti": {"Vzz_1e21_V_per_m2": -0.73, "asymmetry": 0.96, "isotope": "49Ti", "quadrupole_coupling_size_MHz": 4.34, "highest_NQR_line_MHz": 0.838}, "Mn": {"Vzz_1e21_V_per_m2": 0.01}, "Ni": {"Vzz_1e21_V_per_m2": -0.07, "asymmetry": 0.0, "isotope": "61Ni", "quadrupole_coupling_size_MHz": 0.272, "highest_NQR_line_MHz": 0.136}, "Pt1": {"Vzz_1e21_V_per_m2": -0.59, "asymmetry": 0.0, "Vzz_axis": "along c"}, "Pt2": {"Vzz_1e21_V_per_m2": -0.9, "asymmetry": 0.0, "Vzz_axis": "along c"}, "Al": {"Vzz_1e21_V_per_m2": -0.42, "asymmetry": 0.84, "isotope": "27Al", "quadrupole_coupling_size_MHz": 1.48, "highest_NQR_line_MHz": 0.402}}}, "ground_state": {"method": "r²SCAN", "program": "our DFT code", "energy_above_hull_meV_per_atom": 41, "magnetic_order": "none"}, "notes_on_the_results": {"notes": ["By Löwdin's projections in our DFT code, Pt1's d orbitals hold 8.89 electrons, and dxy + dx²−y² − (dxz + dyz)/2 − dz² is −0.08, with z along the axis of Vzz; Pt2's d orbitals hold 8.93 electrons, and dxy + dx²−y² − (dxz + dyz)/2 − dz² is +0.07, with z along the axis of Vzz. These counts move charge from anions to cations, so they compare only between sites with like neighbours, and to about 0.03 electron. A positive imbalance makes Vzz more positive, but uneven p orbitals, which aren't counted, often outweigh it.", "The gradient at Pt1 and Pt2 is what is left of large parts that cancel.", "The gradient at Ni is less sure than the known error says. In our repeats of gradients over 0.3 × 10²¹ V/m² that passed our other checks, our DFT code's and VASP's sizes differed by over a quarter at 17 of 48 sites of Ni, against 4% of the sites of most other elements.", "At Ti, Mn, Ni and Al, a coarser mesh of k-points may change the gradient by up to a quarter, or by 0.04 × 10²¹ V/m² where it is small.", "We haven't compared a gradient at Pt1 and Pt2 with measurement, so the known error doesn't cover it.", "At Mn the asymmetry comes out as 0.00, and 55Mn's coupling and highest NQR line as 0.052 and 0.016 MHz. Only Vzz is given as a value, and it shows only that the gradient is near zero, since in a metal so small a one may be mostly the k-mesh's noise.", "Where the asymmetry is near 1, Vzz's sign and axis say little."]}, "run_times": {"this_property": ["Our DFT code, r²SCAN single point with electric field gradients (8 atoms, 3,528 k-points): 45 s on 4 vCPUs (Intel Xeon).", "Our DFT code, r²SCAN single point with electric field gradients on a coarser k-mesh as a check (8 atoms, 1,694 k-points): 76 s on 4 vCPUs (Intel Xeon).", "Our DFT code, r²SCAN single point (8 atoms, 768 k-points): 30 s on 4 vCPUs (AMD EPYC).", "Together these used 10 vCPU-minutes."]}}